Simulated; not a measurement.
{"fragment": "Br", "formula": "Br", "covered_by": "Ta*, 25 in the cell, or 17.9 a nm²", "face": "Al₃Ta(110)", "about": "Part of a network of reactions for the thermal atomic layer deposition of Al3Ta on itself. The slab was cut from the crystal at rev-vdW-DF2's lattice (a = 3.846, c = 8.550 Å), and is 8.1 Å thick, with its lowest 57% of atoms held and Al outermost. In rev-vdW-DF2 it had the lowest surface energy of 23 endings of 9 low-index faces that aren't polar, each in its smallest cell, at chemical potentials midway between those of the film's equilibria with its two neighbouring solids. In rev-vdW-DF2's tests of this slab with Cl, CO and an adatom, a finer k-mesh than the energies' moved an energy of adsorption by up to 0.01 eV (0.7%), a wider cell (where the site was the same) by 0.01 eV (0.6%), and more held layers by 0.04 eV (2.3%), where the percentages are of those energies' mean size.", "method": "Plane-wave PAW DFT in our DFT code. rev-vdW-DF2 made the structures and vibrations, from starts that learned potentials proposed, and r²SCAN+rVV10, optB88-vdW and RPBE are single points on those structures. optB88-vdW is close kin to rev-vdW-DF2, so their agreement shows little. RPBE has no dispersion, so it binds large fragments too weakly, to the slab and to each other. A star marks what is adsorbed. Energies are electronic, with no zero-point energy unless they say so. PET-MAD ran with D3 dispersion. The slab is Al66Ta18, with its lowest 48 atoms held, in a cell of 1.40 nm² by 27.5 Å, with a dipole correction. Its k-mesh is 2×2 shifted for structures and 3×3 for energies, which are extrapolated from a Gaussian smearing of 0.2 eV. Each energy had a search for lower electronic states. rev-vdW-DF2's also tested for a magnet, and the other methods have spin only where it found one. In a bond or a structure the slab's atoms are marked (s) and the layer's (l), and z is from the slab's highest atom under the layer alone. Atoms count as bonded within 1.22 times the sum of their covalent radii plus 0.1 Å, and hollows of different stacking aren't told apart. Wavenumbers are with the slab held still, so by the reduced mass the stretch of a bond to one of its atoms is too low, by up to about half where that atom is much the lighter. The layer is held still too, so the stretch of a heavy atom's bond to one of its light atoms can be several times too low. The layer serves as the surface. Its atoms stay near their places in the lowest arrangement found in which all touch the slab, and none of the slab's moves by over about 1.8 Å. Each energy is taken against that layer alone. Whatever the equation names is added to the whole layer. Whether such a layer would form, or last at a process's temperature, isn't tested here.", "the_layer_alone_in_rev-vdW-DF2": {"copies_by_their_bonds": {"Ta to 1 Al": 11, "Ta to 4 Al and 1 Ta": 6, "Ta to 5 Al": 6, "Ta to 2 Al": 2}, "contacts_of_bonding_length_between_copies": {"Ta–Ta": 77}, "it_rebuilds_the_face": "It moves atoms of the slab by up to about 1.1 Å."}, "known_errors": ["Against 9 binding energies of H, O and small molecules on Ru, Rh and Ir, derived from measurements, the mean absolute error was 0.33 eV (29% of the mean size) in rev-vdW-DF2, 0.49 (43%) in r²SCAN+rVV10, 0.33 (29%) in optB88-vdW and 0.29 (25%) in RPBE. In rev-vdW-DF2, all of them were too strong. RPBE's error is mostly that of NH₃ and two alkanes, which it binds too weakly or not at all. In rev-vdW-DF2, 7 differences between them of over 0.2 eV (0.61 on average) were 25% off, and 100% had the right sign. So rev-vdW-DF2 missed our pass mark (0.2 eV and 25%, with differences under 50% off and 85% right in sign). Trends between faces are barely tested. No measured case had a halogen, a precursor or a large ligand, or was on Mo or a compound.", "That check is of clean faces. Among spectators only two values were checked, water's binding among O on Ru and CO's barrier to burning among O on Rh (with 0.44 of a layer, against the measured 0.5), and the mean absolute error was 0.18 eV (20% of the mean size) in rev-vdW-DF2, 0.33 (37%) in r²SCAN+rVV10, 0.18 (21%) in optB88-vdW and 0.27 (30%) in RPBE. These are too few for a pass.", "A lower arrangement may exist. A fragment that is no step's reactant has seldom had such a start.", "Of 161 random states and tops on covered faces, a search twice as long from another seed found one lower by over 0.1 eV for 29 (18%), by 1.12 eV at most, and only a higher one for 25. It found one for 1 of the 2 that had none.", "In 14 random cases with no spin in the narrower cells, VASP's r²SCAN+rVV10 gave the saddles' heights over their two ends within 0.008 eV of this program's on average (1.0% of their mean size), and 0.04 eV at worst."], "search": "The learned potential PET-MAD relaxed 32 starts. Another learned potential relaxed the lowest again, with more starts. DFT relaxed 5 of the proposed structures.", "reaction": "Br(g) → Br*", "its_energy_eV": {"covered": {"rev-vdW-DF2": -4.71, "r²SCAN+rVV10": -5.04, "optB88-vdW": -4.7, "RPBE": -4.21, "range": "0.83 eV, 18% of their mean size (0.34 eV without RPBE)", "signs": "agree"}, "clean": {"rev-vdW-DF2": -3.42, "r²SCAN+rVV10": -3.46, "optB88-vdW": -3.43, "RPBE": -3.04}}, "rise_from_the_clean_face_eV": {"rev-vdW-DF2": -1.29, "r²SCAN+rVV10": -1.58, "optB88-vdW": -1.27, "RPBE": -1.17, "range": "0.41 eV, 31% of their mean size (0.31 eV without RPBE)", "signs": "agree"}, "in_rev-vdW-DF2": {"bonded": "Br to 3 Ta", "bonded_on_the_clean_face": "Br to 2 Al", "bonds_to_the_slab_Å": {"Br1–Ta(l)": [2.72, 2.82, 2.92]}, "bader_charge_e": -0.65, "work_function_eV": {"the_layer_alone": 4.11, "with_it": 4.11}, "wavenumbers_cm-1": "59 70 147", "structure_Å": "Br1 0.00 0.00 4.19; Ta(l) -1.11 -2.17 2.59; Ta(l) 1.53 0.67 1.92; Ta(l) -1.24 0.94 1.96"}, "run_times": ["a search for a fragment's layers with the learned potential PET-MAD (114 atoms): 4,065 s on 16 vCPUs (AMD EPYC).", "anneals by molecular dynamics, and relaxations with a learned potential, and not DFT (109 atoms): 120 s on one shared H100.", "relaxations with a learned potential, and not DFT, 2 runs (109 to 110 atoms): 1 to 4 s each on one shared H100.", "rev-vdW-DF2 relaxation of a slab in our DFT code, 6 runs (109 to 110 atoms): 432 to 973 s each on 16 vCPUs (AMD EPYC, Intel Xeon).", "rev-vdW-DF2 single point on a slab in our DFT code, with a search for lower electronic states, 5 runs (109 to 110 atoms): 120 to 2,154 s each on 16 vCPUs (AMD EPYC, Intel Xeon).", "a search for a fragment's poses with the learned potential PET-MAD (110 atoms): 138 s on 16 vCPUs (Intel Xeon).", "r²SCAN+rVV10 single point on a slab in our DFT code, with a search for lower electronic states, 2 runs (109 to 110 atoms): 389 to 425 s each on 16 vCPUs (AMD EPYC).", "optB88-vdW single point on a slab in our DFT code, with a search for lower electronic states, 2 runs (109 to 110 atoms): 97 to 207 s each on 16 vCPUs (Intel Xeon).", "RPBE single point on a slab in our DFT code, with a search for lower electronic states, 2 runs (109 to 110 atoms): 93 to 157 s each on 16 vCPUs (AMD EPYC, Intel Xeon).", "rev-vdW-DF2 force constants of an adsorbate by finite differences in our DFT code (110 atoms): 635 s on 16 vCPUs (Intel Xeon)."]}